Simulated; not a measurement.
{"formula": "Ca2Al3Sn", "space_group": "R-3m", "property": "Mössbauer parameters", "of": {"nucleus": "119Sn"}, "method": {"name": "r²SCAN", "program": "dft", "known_error": "In our tests its isomer shifts missed 27 measured ones by 0.12 mm/s on average, and its splittings were typically a quarter off, and too large for tin(II)."}, "notes": ["The parameters are for atoms at rest. Velocities are for the γ ray of 23.87 keV. The splitting has the sign of eQVzz, for the excited level's tabulated quadrupole moment Q of −132 mb (Stone, IAEA, INDC(NDS)-0833, 2021).", "The isomer shift is against CaSnO₃ or SnO₂, from the density at the nucleus by a straight line that is fitted to the measured shifts of 27 sites. How well it ranks similar crystals hasn't been tested.", "Spin–orbit coupling is left out, which can move the gradients at and beside Sn. In our tests it moved some heavy elements' by next to nothing, and Bi's in Bi₂Se₃ by over half."], "values": {"sites": {"Sn": {"isomer_shift_mm_per_s": 1.89, "quadrupole_splitting_mm_per_s": -1.08, "Vzz_1e21_V_per_m2": 13.0, "asymmetry": 0, "Vzz_axis": "along c"}}}, "structure": {"cell": {"a": 5.584, "c": 15.037}, "sites": [["Ca", "6c", 0, 0, 0.3811], ["Al", "9d", 0.5, 0, 0.5], ["Sn", "3a", 0, 0, 0]], "relaxed_in": "r²SCAN", "starting_structure": "a calculated one from the Alexandria database"}, "ground_state": {"method": "r²SCAN", "program": "dft", "energy_above_hull_meV_per_atom": 32, "magnetic_order": "none"}, "notes_on_the_results": {"notes": ["By Löwdin's projections, Sn's valence shell holds 1.31 s and 2.99 p electrons, of which the p orbital along the axis of Vzz holds 0.81 electrons, and the two across it 1.09 each on average. These counts move charge from anions to cations, so they compare only between sites with like neighbours, and to about 0.03 electron. In our tests such counts followed large changes of a gradient, but not always those of about 10%. In a few test crystals an s electron was worth about +3.6 mm/s of shift, and a p electron −0.4."]}, "run_times": {"this_property": ["r²SCAN single point with electric field gradients (6 atoms, 15×15×15 k-mesh): 8 s on 16 vCPUs (AMD EPYC).", "r²SCAN single point with electric field gradients (6 atoms, 12×12×12 k-mesh): 14 s on 4 vCPUs (AMD EPYC).", "r²SCAN single point (6 atoms, 9×9×9 k-mesh): 11 s on 4 vCPUs (AMD EPYC).", "Together these used 3.8 vCPU-minutes."]}}